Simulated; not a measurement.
{"formula": "Ca4Bi2O", "space_group": "I4/mmm", "property": "band gap", "method": {"name": "HSE06, without phonons or spin–orbit coupling, but for the values that name the coupling", "program": "dft", "known_error": "In our tests on 56 compounds of Tl, Pb or Bi, HSE06 without spin–orbit coupling missed the measured gap by 0.5 eV on average, and was usually too wide."}, "notes": ["HSE06's band edges were sought on its k-mesh, at points where the ground state's bands lie at or near their edges, and where its own levels pointed to a narrower gap. So a place that symmetry doesn't fix is usually taken from those bands, and is only rough.", "The change that spin–orbit coupling makes to the gap is from HSE06 made self-consistent with it.", "In our tests on 16 gaps under 4 eV, HSE06 with the coupling was 0.2 eV narrower than measured on average, and it can be 1 eV narrower in an ionic crystal.", "Coordinates of k are in the reciprocal axes of the conventional cell."], "structure": {"cell": {"a": 4.714, "c": 16.432}, "sites": [["Ca", "4c", 0, 0.5, 0], ["Ca", "4e", 0, 0, 0.1632], ["Bi", "4e", 0, 0, 0.3594], ["O", "2a", 0, 0, 0]], "relaxed_in": "r²SCAN+rVV10", "starting_structure": "a calculated one from the Open Quantum Materials Database"}, "values": {"band_gap_eV": 1.42, "gap_type": "indirect", "valence_top_at": "Γ", "conduction_bottom_at": "zone-boundary point k = (0, 0, 1)", "least_direct_gap_eV": 1.74, "least_direct_gap_at": "near k = (0, 0, 0.48)", "band_gap_with_spin_orbit_eV": 0.86, "least_direct_gap_with_spin_orbit_eV": 1.2}, "ground_state": {"method": "r²SCAN+rVV10", "program": "dft", "energy_above_hull_meV_per_atom": 0, "band_gap_eV": 1.15, "band_gap_with_spin_orbit_eV": 0.63, "magnetic_order": "none"}, "notes_on_the_results": {"notes": ["The remaining notes are on the crystal's structure and ground state.", "The crystal's relaxation began in space group I4mm with 7 atoms in the primitive cell, and ended within 0.03 Å of the higher symmetry of space group I4/mmm."]}, "run_times": {"this_property": ["HSE06 single point with band energies, 2 runs (7 atoms): 11 s (25 k-points, bands at 2 k-points) and 25 s (147 k-points, bands at 3 k-points) on 16 vCPUs (AMD EPYC).", "HSE06+SOC single point with band energies (7 atoms, 25 k-points, bands at 2 k-points): 54 s on 16 vCPUs (AMD EPYC).", "Together these used 24 vCPU-minutes."]}}